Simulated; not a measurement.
{"formula": "Sr8AuP5", "space_group": "I-4", "property": "electric field gradients and quadrupole couplings", "method": {"name": "r²SCAN+rVV10", "program": "dft", "known_error": "These runs use's own PAW data, which differ from the ground state's."}, "notes": ["The gradients are for atoms at rest. Vzz is the tensor's principal value of largest size. A coupling is the size of eQVzz/h, for the isotope's tabulated quadrupole moment Q (Stone, IAEA, INDC(NDS)-0833, 2021). A site's number counts its element's sites in the structure's order.", "Spin–orbit coupling is left out, which can move the gradients at and beside Au. In our tests it moved some heavy elements' by next to nothing, and Bi's in Bi₂Se₃ by over half.", "The remaining notes are on the crystal's structure and ground state.", "The gap in r²SCAN+rVV10 is typically 20 to 30% too narrow, by our tests.", "With spin–orbit coupling a gap in r²SCAN+rVV10 is usually too narrow, so it needn't be nearer the real one than the gap without."], "values": {"sites": {"Sr1": {"Vzz_1e21_V_per_m2": 3.38, "asymmetry": 0.37, "isotope": "87Sr", "quadrupole_coupling_size_MHz": 24.9, "highest_NQR_line_MHz": 4.11}, "Sr2": {"Vzz_1e21_V_per_m2": 6.47, "asymmetry": 0.72, "isotope": "87Sr", "quadrupole_coupling_size_MHz": 47.7, "highest_NQR_line_MHz": 7.61}, "Au": {"Vzz_1e21_V_per_m2": -1.71, "asymmetry": 0.0, "Vzz_axis": "along c", "isotope": "197Au", "quadrupole_coupling_size_MHz": 22.6, "highest_NQR_line_MHz": 11.3}, "P1": {"Vzz_1e21_V_per_m2": 2.34, "asymmetry": 0.0}, "P2": {"Vzz_1e21_V_per_m2": 2.89, "asymmetry": 0.74}}}, "structure": {"cell": {"a": 9.293, "c": 9.204}, "sites": [["Sr", "8g", 0.069, 0.1896, 0.3162], ["Sr", "8g", 0.0746, 0.3327, 0.9431], ["Au", "2a", 0, 0, 0], ["P", "2c", 0, 0.5, 0.25], ["P", "8g", 0.1333, 0.2525, 0.6293]], "relaxed_in": "r²SCAN+rVV10", "starting_structure": "a calculated one from the Alexandria database"}, "ground_state": {"method": "r²SCAN+rVV10", "program": "dft", "energy_above_hull_meV_per_atom": 0, "magnetic_order": "none"}, "notes_on_the_results": {"notes": ["By Löwdin's projections in the DFT code, Au's d orbitals hold 9.77 electrons, and dxy + dx²−y² − (dxz + dyz)/2 − dz² is −0.01, with z along the axis of Vzz. These counts move charge from anions to cations, so they compare only between sites with like neighbours, and to about 0.03 electron. A positive imbalance makes Vzz more positive, but uneven p orbitals, which aren't counted, often outweigh it.", "The gradient at Au is less sure than the known error says. Those of linear gold(I) were 11 to 38% too small, and those of square-planar gold(III) up to 1.9 mm/s off, most of all where the measured one is near zero."]}, "run_times": {"this_property": ["r²SCAN+rVV10 single point with electric field gradients (14 atoms, 96 k-points): 48 s on 4 vCPUs (Intel Xeon).", "r²SCAN+rVV10 single point (14 atoms, 96 k-points): 35 s on 4 vCPUs (AMD EPYC).", "Together these used 5.5 vCPU-minutes."]}}